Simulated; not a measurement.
{"material": "amorphous Si₆₉Ca₃₁ oxynitride with 52% N", "nominal_atomic_percent": {"Ca": 13.24, "N": 29.79, "O": 27.5, "Si": 29.47}, "how_its_cells_were_made": "The learned potential PET-MAD-S 1.6 cooled 6 melts of about 101 atoms (starting temperature 3700 to 4200 K) at 81 to 92 K/ps, with its pressure corrected to DFT's, to 45% of their starting temperature, and then to 300 K in a few ps. VASP, in r²SCAN+rVV10 without spin, then relaxed each glass's atoms and volume at 0 K. Springs kept the hot anions from pairing. So fast a quench leaves more disorder than a real glass has, and the composition may really crystallise or unmix.", "cell": "Number 4 of 6. One cell's values scatter about the glass's.", "atoms_in_the_cell": {"Ca": 13, "N": 30, "O": 28, "Si": 30}, "structure": {"method": "A learned potential's quench, last relaxed in r²SCAN+rVV10 by our DFT code.", "cubic_cell_side_angstrom": 10.83, "positions_angstrom": {"Ca": [[8.84, 8.05, 0.43], [6.07, 4.17, 5.69], [6.64, 8.57, 5.31], [2.84, 4.73, 1.31], [2.22, 7.47, 6.96], [2.65, 4.06, 6.9], [0.79, 3.05, 9.39], [10.24, 9.52, 8.11], [9.64, 1.09, 4.64], [2.89, 8.54, 1.71], [3.57, 1.16, 0.41], [7.42, 3.17, 2.33], [5.62, 6.65, 1.25]], "N": [[1.2, 9.19, 3.13], [0.81, 0.42, 9.11], [9.78, 10.1, 10.7], [6.82, 8.36, 10.09], [3.3, 2.42, 2.49], [5.4, 2.5, 10.14], [5.19, 8.72, 7.62], [3.03, 10.38, 7.55], [4.59, 10.16, 10.08], [7.08, 0.26, 5.56], [6.77, 6.9, 7.7], [10.06, 4.38, 0.69], [2.81, 6.76, 10.7], [9.56, 3.12, 3.32], [3.83, 6.1, 8.02], [0.29, 8.22, 5.79], [9.42, 6.56, 7.08], [7.36, 4.4, 0.26], [10.45, 5.47, 4.82], [9.66, 10.69, 2.65], [7.25, 10.33, 1.16], [9.04, 5.9, 9.39], [7.08, 7.77, 2.77], [0.6, 7.48, 8.75], [5.59, 0.66, 7.97], [1.37, 0.32, 1.13], [5.08, 6.62, 5.53], [5.87, 2.18, 3.83], [7.78, 5.08, 4.09], [2.38, 5.94, 5.05]], "O": [[1.4, 10.61, 5.56], [1.01, 5.54, 2.54], [3.29, 1.64, 9.02], [0.93, 2.91, 1.69], [4.4, 4.39, 4.16], [8.17, 1.55, 7.65], [2.64, 4.27, 9.82], [1.51, 3.56, 4.21], [8.71, 7.55, 4.73], [5.28, 3.92, 1.73], [5.82, 10.1, 3.61], [9.31, 6.5, 2.28], [4.21, 0.44, 5.18], [2.95, 8.86, 5.22], [0.58, 4.85, 8.0], [1.57, 2.12, 7.23], [4.93, 5.27, 10.43], [0.94, 1.12, 3.59], [9.15, 3.25, 5.98], [1.54, 9.04, 10.63], [4.78, 3.19, 7.36], [9.28, 3.3, 9.08], [5.22, 8.94, 1.41], [0.16, 6.96, 0.5], [3.95, 6.58, 2.83], [9.13, 1.86, 0.97], [7.56, 4.38, 7.55], [7.72, 9.68, 7.76]], "Si": [[1.74, 2.4, 3.06], [8.81, 4.46, 10.3], [6.71, 8.46, 8.44], [10.57, 5.8, 1.54], [2.08, 0.89, 8.14], [1.36, 7.48, 10.25], [10.13, 2.96, 1.74], [3.5, 5.65, 9.6], [8.14, 6.64, 3.46], [0.64, 10.47, 10.61], [4.66, 3.11, 3.12], [5.06, 6.92, 7.21], [1.18, 5.18, 4.21], [8.96, 0.11, 1.13], [7.07, 0.37, 7.21], [8.62, 3.1, 7.56], [8.09, 5.93, 7.92], [9.23, 4.27, 4.54], [0.56, 10.64, 2.53], [5.78, 3.9, 0.02], [3.02, 10.4, 5.85], [10.52, 6.13, 8.35], [1.28, 9.1, 4.76], [5.76, 0.66, 4.57], [6.54, 9.32, 2.39], [5.96, 9.61, 0.01], [4.54, 10.16, 8.38], [4.87, 2.14, 8.59], [10.02, 6.99, 5.57], [3.94, 6.05, 4.38]]}}, "density": {"method": "The volume that VASP's r²SCAN+rVV10 gave after the learned potential's quench.", "known_error": "It was 4% from the measured density (root mean square) in 45 oxide glasses and dense films.", "g_per_cm3": 2.92}, "thermal_conductivity": {"method": "Calculated by the harmonic theory of Allen and Feldman, in r²SCAN+rVV10 without spin, by our plane-wave PAW DFT code. That relaxed the cell's atoms again at its volume, to 0.003 eV/Å, and found its force constants by perturbation theory, at 500 eV and Γ. They were interpolated to 4×4×4 wavevectors, with the long-ranged forces of the Born charges. A mode's diffusivity sums its couplings to the others by the heat flux, and we gave that sum's delta function a Gaussian's standard deviation of 1.5 meV, which is four spacings of the lower half of the modes. The modes have Bose–Einstein statistics, and the structure is frozen at every temperature. Anharmonicity, the long free paths of sound waves, any electrons' heat and a film's interfaces are left out.", "known_error": "It usually reads low, and it failed its check on films. For about 55 bulk oxide glasses at room temperature, it gave a median 0.8 of the measured value, and 0.65 to 1.1 for eight in ten. About a quarter of those were measured as diffusivities, which we multiplied by our own heat capacities. For 19 oxide and nitride films the median was 0.8 too, but that range was 0.5 to 1.6, and it predicted the changes between one laboratory's films no better than assuming none. In–Zn and In–Ga–Zn oxides read 0.45 to 0.75, and no oxide of Hf or Zr could be checked. Other temperatures are nearly unchecked, and the cold values can be much lower still, as Si₃N₄'s was at 100 K.", "at_300_k_w_per_m_k": 1.06, "along_x_y_and_z_at_300_k_w_per_m_k": [1.03, 1.06, 1.09], "by_temperature_w_per_m_k": {"100 K": 0.469, "150 K": 0.694, "200 K": 0.855, "250 K": 0.972, "300 K": 1.06, "400 K": 1.17, "500 K": 1.24, "600 K": 1.29}}, "dielectric_response": {"method": "Perturbation theory in r²SCAN+rVV10 by our DFT code, on a shifted 2×2×2 mesh, with the ions' part from the harmonic modes at Γ. One soft mode can dominate that part in a cell.", "known_error": "These weren't themselves checked against measurements. In 356 oxide cells both constants were a median 2% above those of a method in VASP, whose static constant erred by about 25% against measured oxides. That one was 1.6 to 1.8 times too high for five of nine films with much La or Zr, and only 0.4 to 0.6 of the four highest measured constants, those of Nb₂O₅, SrTa₂O₆, LaLuO₃ and a bismuth borate.", "electronic_dielectric_constant": 3.39, "static_dielectric_constant": 10.2, "mean_born_charges_e": {"Ca": 2.4, "N": -2.31, "O": -2.0, "Si": 3.14}}, "run_times": ["r²SCAN+rVV10 relaxation, perturbation theory with a field and Allen–Feldman sums in our DFT code (101 atoms): 445 s on 16 vCPUs (AMD EPYC)."]}